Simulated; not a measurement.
{"property": "adsorption energy", "adsorbate": "Hf(OiPr)4", "adsorbate_name": "tetraisopropoxohafnium", "adsorbate_formula": "C12H28HfO4", "surface": "bare Mo(110)", "series": ["Adsorption of compounds of Hf on bare Mo(110), changing the ligands", "Adsorption of Hf(OiPr)4 on the close-packed faces of bare metals, changing the metal", "Adsorption of Hf(OiPr)4 on the metals, nitrides and oxides that meet in selective deposition, changing the surface"], "definition": "The energy of the slab with one adsorbate, less those of the relaxed clean slab and the free adsorbate, so that a negative one means binding. It has no zero-point, thermal or spin–orbit term.", "method": "Plane-wave PAW DFT, with a dipole correction and Gaussian smearing of 0.2 eV, extrapolated to none. r²SCAN+rVV10 relaxed the slabs at a cutoff of 570 eV with a shifted 2×2 mesh, and their energies are single points with a shifted 3×3 mesh. rev-vdW-DF2 and vdW-DF2 each relaxed the lowest structure and its references again, with no search of its own (so a looser form may be lower in it) and with the slab scaled to its own lattice, at 510 eV (570 for vdW-DF2). The free adsorbate is in a box, at Γ with 0.01 eV of smearing, relaxed from a conformer that the learned potential OrbMol chose. The DFT code's cutoffs are the middle of a smooth edge, and its single points have its search for lower electronic states. The slab's runs have no spin.", "slab": "The slab was cut from the bulk crystal, with 4 atomic layers. The lowest 2 are held at the bulk's places. Its pattern was then repeated in a wider cell. Its cell has 88 Mo, and one adsorbate on one side, which is 0.65 per nm².", "search": "The learned potential PET-MAD with D3 and another learned potential proposed poses from 240 starts and 48 further moves. DFT took a few steps in 10 trials, and went on to relax 4. The search was for the whole molecule, and didn't look for its reactions, whose products may lie much lower. Starts were put in contact, so a barrier may lie between the gas and a structure here.", "known_errors": "Against 16 measured energies of NH₃ and small organic molecules on Cu, Ag, Au and Pt, r²SCAN+rVV10 failed our check. It missed them by 0.22 eV on average (31% of their mean), always binding too strongly, and changes between like cases by 0.22 eV (42%). The other methods' errors in the energies were 11% in rev-vdW-DF2, 34% in vdW-DF2 and 55% in RPBE (4 cases). None of those adsorbates had Hf. Against the RPA on its own structures, on Cu, Ru, Mo and TiN, r²SCAN+rVV10 bound molecules more strongly by 0.42 eV on average (44%, in 38 cases), and atoms and radicals by 0.45 eV (12%, in 17). rev-vdW-DF2 did so by 21% and 13%. In 70 random cases, two searches that were at least as thorough as this one differed by over 0.05 eV in five (by up to 1.2 eV, or about 50%), and in a sixth only one of them found a minimum with the molecule whole. So a lower structure is missed in a few per cent or more. In 25 cases, 1.3 to 2 times the area moved the energy by 0.02 eV on average (1%), and 0.19 at most. On ten metallic faces two more held layers moved CO's and O's energies by 0.06 eV on average (2%), and by 0.13 at most.", "notes": ["The energies count from a single molecule, but its vapour can be largely dimers or larger clusters, from which it would bind less strongly."], "adsorption_energy_eV": {"r²SCAN+rVV10": -3.7, "rev-vdW-DF2": -3.18, "vdW-DF2": -2.1}, "agreement": "The 3 functionals agree on the sign. They span 1.60 eV, or 43% of r²SCAN+rVV10's value.", "log10_of_the_desorption_rate_per_s": {"about": "Only an estimate, which takes the binding energy for the barrier. Its prefactor of 1e16 per second is assumed, and could be off by two or three powers of ten. Each 0.1 eV of error in the energy is about another, and r²SCAN+rVV10 mostly binds too strongly, so the true rate is probably higher, and may lie outside the range. A reaction may come first.", "150 °C": {"r²SCAN+rVV10": -28, "range_over_the_functionals": [-28, -9]}, "300 °C": {"r²SCAN+rVV10": -17, "range_over_the_functionals": [-17, -2]}}, "in_r²SCAN+rVV10": {"geometry": {"about": "A bond here is a distance within 0.4 Å of the sum of two covalent radii, or 0.3 Å with H.", "binding": "Its Hf is bonded to 1 Mo of the surface; 3 of its O are each bonded to 1 Mo of the surface.", "bonds_to_the_surface": {"adsorbate Hf (which had bonds to 4 O) to surface Mo": {"ang": [2.83], "bond_index_ICOBI": [0.57]}, "adsorbate O (which had bonds to 1 C and 1 Hf) to surface Mo": {"ang": [2.1, 2.12, 2.19], "bond_index_ICOBI": [0.41, 0.4, 0.34]}}, "height_of_its_lowest_O_over_the_outermost_Mo_ang": 2.19, "its_most_changed_bonds_free_and_adsorbed_ang": {"Hf–O": [[1.919, 2.15], [1.92, 2.124], [1.92, 2.082], [1.922, 1.927]], "C–O": [[1.404, 1.439], [1.404, 1.434], [1.404, 1.429], [1.405, 1.413]], "C–H": [[1.099, 1.122], [1.092, 1.107], [1.092, 1.106], [1.091, 1.096]]}, "largest_move_in_the_slab_but_for_H_ang": {"Mo": 0.17}, "shortest_distance_to_its_periodic_images_ang": 4.09}, "parts_of_the_energy_eV": {"straining_the_slab": 0.38, "straining_the_adsorbate": 3.07, "between_its_periodic_images_without_the_slab": -0.03, "joining_the_two_in_those_shapes": -7.12}, "rVV10's_term_within_the_whole_eV": -1.5, "bader_charges_e": {"net_on_the_adsorbate's_atoms": -0.56, "at_its_closest_bonds_before_and_after": {"adsorbate Hf (which had bonds to 4 O)": [2.64, 2.22], "adsorbate O (which had bonds to 1 C and 1 Hf)": [-1.27, -1.22], "surface Mo": [-0.06, -0.3]}}, "dipole_of_the_free_adsorbate_debye": 0.11, "work_function_clean_and_covered_eV": [4.75, 3.42], "d_band_centre_of_the_clean_site_from_the_fermi_level_eV": {"Mo": -0.2}, "other_relaxed_structures": [{"binding": "Its Hf is bonded to 1 Mo of the surface; 3 of its O are each bonded to 1 Mo of the surface.", "closest_bonds": ["adsorbate Hf (which had bonds to 4 O) to surface Mo, 2.78 Å", "adsorbate O (which had bonds to 1 C and 1 Hf) to surface Mo, 2.11 Å"], "energy_from_the_same_zero_eV": -3.67}, {"binding": "3 of its O are each bonded to 1 Mo of the surface.", "closest_bonds": ["adsorbate O (which had bonds to 1 C and 1 Hf) to surface Mo, 2.22 Å", "adsorbate O (which had bonds to 1 C and 1 Hf) to surface Mo, 2.22 Å"], "energy_from_the_same_zero_eV": -3.64}], "structure": {"about": "In Å, from the slab's nearest atom, with z along the outward normal.", "cell_ang": [[12.963, 0.0, 0.0], [-6.1, 11.862, 0.0], [0.0, 0.0, 31.0]], "adsorbate": ["Hf -1.44 1.35 2.35", "C -2.86 2.59 6.19", "C -3.43 2.21 4.83", "C -4.31 3.30 4.24", "O -2.39 1.88 3.94", "H -3.66 2.72 6.92", "H -2.31 3.53 6.12", "H -2.18 1.82 6.55", "H -4.04 1.30 4.97", "H -3.73 4.22 4.10", "H -5.15 3.52 4.90", "H -4.70 3.00 3.27", "C -0.55 4.51 3.81", "C 0.51 4.02 2.85", "C 1.87 3.87 3.47", "O 0.12 2.80 2.21", "H -1.51 4.63 3.30", "H -0.25 5.48 4.21", "H -0.68 3.81 4.63", "H 0.59 4.80 2.05", "H 2.59 3.46 2.75", "H 1.83 3.20 4.34", "H 2.25 4.84 3.80", "C -4.89 -0.58 3.09", "C -3.44 -1.03 3.20", "C -3.33 -2.54 3.15", "O -2.63 -0.43 2.18", "H -4.96 0.50 2.95", "H -5.45 -0.86 3.99", "H -5.40 -1.09 2.26", "H -3.04 -0.68 4.16", "H -2.30 -2.88 3.18", "H -3.88 -3.00 3.99", "H -3.82 -2.93 2.23", "C 0.24 -1.88 3.62", "C 0.99 -0.73 2.98", "C 1.60 0.23 3.98", "O 0.11 -0.02 2.10", "H -0.16 -2.55 2.85", "H -0.59 -1.51 4.23", "H 0.91 -2.46 4.26", "H 1.80 -1.14 2.35", "H 2.14 1.02 3.45", "H 2.29 -0.30 4.63", "H 0.82 0.69 4.60"], "nearest_atoms_of_the_slab": ["Mo 0.00 0.00 0.00", "Mo -2.74 -0.46 0.07", "Mo 0.29 2.75 0.03", "Mo 0.71 5.44 -0.10", "Mo -5.41 -1.03 -0.10", "Mo -3.12 -3.21 -0.10", "Mo 2.26 -2.14 -0.13", "Mo -2.40 2.23 -0.17", "Mo 3.00 3.27 -0.11", "Mo -0.43 -2.69 -0.13", "Mo 2.65 0.58 -0.13", "Mo -5.80 -3.74 -0.12", "Mo -5.03 1.68 -0.11", "Mo -1.99 4.90 -0.11", "Mo -8.07 -1.58 -0.11", "Mo -4.64 4.35 -0.12", "Mo 3.38 5.97 -0.11"]}}, "as_the_other_functionals_relaxed_it": {"rev-vdW-DF2": {"lattice_longer_by_percent": 0.1, "bond_from_its_Hf_to_Mo_ang": 2.84}, "vdW-DF2": {"lattice_longer_by_percent": 2.7, "bond_from_its_Hf_to_Mo_ang": 2.95}}, "orbital_levels_from_the_vacuum_eV": {"about": "An empty level within 1.2 eV of the vacuum is left out.", "r²SCAN+rVV10": {"free_adsorbate": {"highest_filled": -6.18}}}, "runs_below": "They are those on the slab with its adsorbate, and any that ran out of memory. The references' had like inputs, and are left out with their warnings. The first steps were stopped after six on purpose, which the DFT code can call a failure.", "run_times": ["relaxations with a learned potential, and not DFT (133 atoms): 67 s on one shared H100.", "search for poses with the learned potential PET-MAD-S 1.6.0 and D3 (133 atoms): 1,882 s on 16 vCPUs (AMD EPYC).", "run in the DFT code that needed more memory, 8 runs: 161 to 429 s each on 8 vCPUs (AMD EPYC).", "r²SCAN+rVV10 first steps from several poses in the DFT code, 3 runs (133 atoms): 677 to 1,470 s each on 16 vCPUs (AMD EPYC).", "r²SCAN+rVV10 relaxation, 4 runs (133 atoms): 616 to 1,053 s each on 16 vCPUs (AMD EPYC, Intel Xeon).", "run in the DFT code that needed more memory: 996 s on 16 vCPUs (AMD EPYC).", "r²SCAN+rVV10 single point (133 atoms): 631 s on 32 vCPUs (AMD EPYC).", "r²SCAN+rVV10 single point, 3 runs (133 atoms): 649 to 664 s each on 16 vCPUs (AMD EPYC).", "rev-vdW-DF2 relaxation (133 atoms): 1,497 s on 8 vCPUs (AMD EPYC).", "rev-vdW-DF2 single point (133 atoms): 193 s on 16 vCPUs (AMD EPYC).", "vdW-DF2 relaxation (133 atoms): 898 s on 16 vCPUs (AMD EPYC).", "vdW-DF2 single point (133 atoms): 231 s on 16 vCPUs (AMD EPYC)."]}